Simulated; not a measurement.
{"formula": "Sc6IrTe2", "space_group": "P-62m", "property": "Raman spectrum", "method": {"name": "harmonic modes at Γ, from force constants by displacements in r²SCAN", "program": "The DFT code, with our own scripts for the modes and their symmetries", "known_error": "In our tests on 8 metals, half of 23 measured Raman lines were met within 2.1%, but three were 13 to 15% off; none of those crystals had an imaginary mode at Γ."}, "notes": ["Only a few kinds of bond are examined in naming a mode's motion, so it may also stretch others.", "The lines' areas aren't calculated.", "Scattering by magnons is left out.", "A negative frequency is an imaginary one.", "The k-points can move a metal's low modes far: in our tests a denser mesh raised one by half in one metal, and made a large imaginary one real in another.", "The values leave out spin–orbit coupling."], "caution": "Some of these results are doubtful; see the notes after them.", "structure": {"cell": {"a": 7.748, "c": 3.832}, "sites": [["Sc", "3f", 0.3873, 0, 0], ["Sc", "3g", 0.7597, 0, 0.5], ["Ir", "1a", 0, 0, 0], ["Te", "2d", "1/3", "2/3", 0.5]], "relaxed_in": "r²SCAN", "starting_structure": "a calculated one from the Materials Cloud three-dimensional crystals database, as copied in the data set Massive Atomic Diversity"}, "values": {"lines_allowed_by_symmetry": 10, "strongest_line_cm-1": null, "strongest_line_percent_of_area": null, "strongest_line_efficiency_1e-9_per_cm_per_sr": null, "total_efficiency_1e-9_per_cm_per_sr": null, "lines": [{"frequency_cm-1": -60, "symmetry": "E′", "kinetic_energy_and_motion": "Ir 63%, Sc 29%"}, {"frequency_cm-1": 98, "symmetry": "E′", "kinetic_energy_and_motion": "Te 71%, Sc 23%"}, {"frequency_cm-1": 131, "symmetry": "E′", "kinetic_energy_and_motion": "Sc 54%, Te 45%"}, {"frequency_cm-1": 162, "symmetry": "E″", "kinetic_energy_and_motion": "Sc 100%"}, {"frequency_cm-1": 162, "symmetry": "A1′", "kinetic_energy_and_motion": "Sc 100%"}, {"frequency_cm-1": 176, "symmetry": "E′", "kinetic_energy_and_motion": "Sc 66%, Te 34%; stretches Sc–Te"}, {"frequency_cm-1": 195, "symmetry": "E″", "kinetic_energy_and_motion": "Sc 100%; stretches Sc–Te"}, {"frequency_cm-1": 195, "symmetry": "E′", "kinetic_energy_and_motion": "Sc 97%"}, {"frequency_cm-1": 231, "symmetry": "E′", "kinetic_energy_and_motion": "Sc 93%"}, {"frequency_cm-1": 270, "symmetry": "A1′", "kinetic_energy_and_motion": "Sc 100%"}], "optical_modes_by_where_symmetry_allows_them": {"Raman": "2A1′ + 2E″", "infrared": "3A2″", "Raman and infrared": "6E′", "neither Raman nor infrared": "A1″ + 2A2′"}}, "ground_state": {"method": "r²SCAN", "program": "dft", "energy_above_hull_meV_per_atom": 8, "magnetic_order": "ferromagnetic", "kind_of_order_is_decided_in_this_method": false}, "notes_on_the_results": {"notes": ["In r²SCAN the crystal has no gap, so any laser would be in resonance.", "An imaginary frequency means that in r²SCAN the crystal would distort along that vibration. Moving the atoms along the vibration at 60i cm⁻¹ would lower the space group to Amm2, or further, depending on how its components are combined.", "Its harmonic spectrum, by frozen waves, has a mode of 72i cm⁻¹ at M, so the crystal may distort at 0 K, and all of this is for the undistorted structure. r²SCAN can invent an imaginary mode in a magnetic metal: in our test it gave a stable ferromagnet (hcp Co) a large one, in two programs.", "The remaining notes are on the crystal's structure and ground state.", "The magnetic order is undecided, since the lowest states are too close to rank with confidence. DFT often gives a metal weak moments that the real one lacks, so this one's may not be real."]}, "run_times": {"this_property": ["r²SCAN finite-difference Γ-point phonons with their ground state (9 atoms, 637 k-points, spin-polarised): 9.7 min on 16 vCPUs (AMD EPYC)."]}}